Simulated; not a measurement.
{"series": "X–H + H in a bond of the channel → bare X + H₂, in a cell of charge +1 (X is the site's own atom), at the dangling bond that H106 leaves in a stack of SiO₂ on relaxed Si₀.₇₅Ge₀.₂₅(001), and in stacks of the same bonding, by the channel's share of Ge", "what_changes": "the channel's share of Ge", "about": "These values are gathered from the members' own records, and the series may have further members that aren't given here. A pair of members is compared in the methods that have both. The methods disagree on it if two put it in opposite orders, each by more than any stated margin, and it's otherwise too close to tell if one is within that margin. Signs are counted likewise. A percentage is null where the mean size is within the margin. Agreement between methods doesn't show that they're right.", "quantities": [{"quantity": "the barrier from the start, in eV", "methods_and_checks": [{"for": ["25%: a dangling bond on Ge, backed by two Si and one Ge, with Si₀.₇₅Ge₀.₂₅"], "about": "Plane-wave PAW DFT, with waves that fade out about a cutoff of 510 eV and end at 561, the one k-point (¼, ¼, ¼) and 0.01 eV of Gaussian smearing. A learned potential proposed each route, and r²SCAN and HSE06 each relaxed its ends and its elastic band, unless a member's note says otherwise. The other hybrids are single points on HSE06's path, and the other functionals on r²SCAN's. Each member has its own lowest route, so the partner atoms can differ, as well as what the series changes. A route has a start and an end. Each is this route's own local minimum, with the reactants or the products side by side, and their lowest form can lie well under it. A site alone was relaxed once from the clean stack's structure, with no search for lower forms. Against 10 measured activation energies of H₂'s reaction with dangling bonds and of the H's loss, with zero-point terms, HSE06 was 0.35 eV off on average (16% of their size). That missed our marks, but beat predicting no change between like cases. The others' mean misses were: HISS 0.36 eV (17%), r²SCAN 0.39 eV (18%). At the Si and Ge of a channel, its barriers counted from H₂ in the gas were on average 0.33 eV too low (21%), and its energies to free an H atom 0.48 eV too high (18%). Some of the measured barriers count from H₂ dissolved in the oxide, which could move that first error by 0.1 eV (6%) either way. Those are all in Si, SiGe, SiC or SiO₂, and no other material's, passivant's or step's energy was checked. On SiO₂ on relaxed Si₀.₇₅Ge₀.₂₅(001): The alloy's order has two planes of pure Si and two of half Ge in turn, which a trend with depth will follow."}, {"for": ["50%: a dangling bond on Ge, backed by two Si and one Ge, with Si₀.₅Ge₀.₅"], "about": "Plane-wave PAW DFT, with waves that fade out about a cutoff of 510 eV and end at 561, the one k-point (¼, ¼, ¼) and 0.01 eV of Gaussian smearing. A learned potential proposed each route, and r²SCAN and HSE06 each relaxed its ends and its elastic band, unless a member's note says otherwise. The other hybrids are single points on HSE06's path, and the other functionals on r²SCAN's. Each member has its own lowest route, so the partner atoms can differ, as well as what the series changes. A route has a start and an end. Each is this route's own local minimum, with the reactants or the products side by side, and their lowest form can lie well under it. A site alone was relaxed once from the clean stack's structure, with no search for lower forms. Against 10 measured activation energies of H₂'s reaction with dangling bonds and of the H's loss, with zero-point terms, HSE06 was 0.35 eV off on average (16% of their size). That missed our marks, but beat predicting no change between like cases. The others' mean misses were: HISS 0.36 eV (17%), r²SCAN 0.39 eV (18%). At the Si and Ge of a channel, its barriers counted from H₂ in the gas were on average 0.33 eV too low (21%), and its energies to free an H atom 0.48 eV too high (18%). Some of the measured barriers count from H₂ dissolved in the oxide, which could move that first error by 0.1 eV (6%) either way. Those are all in Si, SiGe, SiC or SiO₂, and no other material's, passivant's or step's energy was checked. For SiO₂ on relaxed Si₀.₅Ge₀.₅(001), the HSE06 barrier for electrons from Si₀.₅Ge₀.₅ into amorphous SiO₂, as a mean over its interfaces, is 0.82 eV (27%) under one laboratory's measurement. "}, {"for": ["75%: a dangling bond on Ge, backed by two Si and one Ge, with Si₀.₂₅Ge₀.₇₅"], "about": "Plane-wave PAW DFT, with waves that fade out about a cutoff of 510 eV and end at 561, the one k-point (¼, ¼, ¼) and 0.01 eV of Gaussian smearing. A learned potential proposed each route, and r²SCAN and HSE06 each relaxed its ends and its elastic band, unless a member's note says otherwise. The other hybrids are single points on HSE06's path, and the other functionals on r²SCAN's. Each member has its own lowest route, so the partner atoms can differ, as well as what the series changes. A route has a start and an end. Each is this route's own local minimum, with the reactants or the products side by side, and their lowest form can lie well under it. A site alone was relaxed once from the clean stack's structure, with no search for lower forms. Against 10 measured activation energies of H₂'s reaction with dangling bonds and of the H's loss, with zero-point terms, HSE06 was 0.35 eV off on average (16% of their size). That missed our marks, but beat predicting no change between like cases. The others' mean misses were: HISS 0.36 eV (17%), r²SCAN 0.39 eV (18%). At the Si and Ge of a channel, its barriers counted from H₂ in the gas were on average 0.33 eV too low (21%), and its energies to free an H atom 0.48 eV too high (18%). Some of the measured barriers count from H₂ dissolved in the oxide, which could move that first error by 0.1 eV (6%) either way. Those are all in Si, SiGe, SiC or SiO₂, and no other material's, passivant's or step's energy was checked. For SiO₂ on relaxed Si₀.₂₅Ge₀.₇₅(001), the HSE06 barrier for electrons from Si₀.₂₅Ge₀.₇₅ into amorphous SiO₂, as a mean over its interfaces, is 0.81 eV (26%) under one laboratory's measurement. On SiO₂ on relaxed Si₀.₂₅Ge₀.₇₅(001): The alloy's order has two planes of pure Ge and two of half Ge in turn, which a trend with depth will follow."}], "members": [{"member": "25%: a dangling bond on Ge, backed by two Si and one Ge, with Si₀.₇₅Ge₀.₂₅", "HSE06": 1.11, "HISS": 1.35, "r²SCAN": 0.99}, {"member": "50%: a dangling bond on Ge, backed by two Si and one Ge, with Si₀.₅Ge₀.₅", "HSE06": 1.09, "HISS": 1.34, "r²SCAN": 0.95}, {"member": "75%: a dangling bond on Ge, backed by two Si and one Ge, with Si₀.₂₅Ge₀.₇₅", "HSE06": 1.11, "HISS": 1.39, "r²SCAN": 0.94}], "agreement": {"margin": 0.05, "all methods": {"on_each_member's_sign": {"agree": 3, "disagree": 0}, "on_each_pair's_order": {"agree": 0, "disagree": 0, "too_close_to_tell": 3}}, "HISS against HSE06": {"on_each_member's_sign": {"agree": 3, "disagree": 0}, "on_each_pair's_order": {"agree": 0, "disagree": 0, "too_close_to_tell": 3}, "mean_difference": 0.257, "mean_absolute_difference_as_percent_of_the_mean_size": 23.3, "mean_absolute_difference_in_changes_between_members_as_percent_of_their_mean_size": null}, "r²SCAN against HSE06": {"on_each_member's_sign": {"agree": 3, "disagree": 0}, "on_each_pair's_order": {"agree": 0, "disagree": 0, "too_close_to_tell": 3}, "mean_difference": -0.143, "mean_absolute_difference_as_percent_of_the_mean_size": 13.0, "mean_absolute_difference_in_changes_between_members_as_percent_of_their_mean_size": null}}}, {"quantity": "the reverse barrier, in eV", "methods_and_checks": [{"for": ["25%: a dangling bond on Ge, backed by two Si and one Ge, with Si₀.₇₅Ge₀.₂₅"], "about": "Plane-wave PAW DFT, with waves that fade out about a cutoff of 510 eV and end at 561, the one k-point (¼, ¼, ¼) and 0.01 eV of Gaussian smearing. A learned potential proposed each route, and r²SCAN and HSE06 each relaxed its ends and its elastic band, unless a member's note says otherwise. The other hybrids are single points on HSE06's path, and the other functionals on r²SCAN's. Each member has its own lowest route, so the partner atoms can differ, as well as what the series changes. A route has a start and an end. Each is this route's own local minimum, with the reactants or the products side by side, and their lowest form can lie well under it. A site alone was relaxed once from the clean stack's structure, with no search for lower forms. Against 10 measured activation energies of H₂'s reaction with dangling bonds and of the H's loss, with zero-point terms, HSE06 was 0.35 eV off on average (16% of their size). That missed our marks, but beat predicting no change between like cases. The others' mean misses were: HISS 0.36 eV (17%), r²SCAN 0.39 eV (18%). At the Si and Ge of a channel, its barriers counted from H₂ in the gas were on average 0.33 eV too low (21%), and its energies to free an H atom 0.48 eV too high (18%). Some of the measured barriers count from H₂ dissolved in the oxide, which could move that first error by 0.1 eV (6%) either way. Those are all in Si, SiGe, SiC or SiO₂, and no other material's, passivant's or step's energy was checked. On SiO₂ on relaxed Si₀.₇₅Ge₀.₂₅(001): The alloy's order has two planes of pure Si and two of half Ge in turn, which a trend with depth will follow."}, {"for": ["50%: a dangling bond on Ge, backed by two Si and one Ge, with Si₀.₅Ge₀.₅"], "about": "Plane-wave PAW DFT, with waves that fade out about a cutoff of 510 eV and end at 561, the one k-point (¼, ¼, ¼) and 0.01 eV of Gaussian smearing. A learned potential proposed each route, and r²SCAN and HSE06 each relaxed its ends and its elastic band, unless a member's note says otherwise. The other hybrids are single points on HSE06's path, and the other functionals on r²SCAN's. Each member has its own lowest route, so the partner atoms can differ, as well as what the series changes. A route has a start and an end. Each is this route's own local minimum, with the reactants or the products side by side, and their lowest form can lie well under it. A site alone was relaxed once from the clean stack's structure, with no search for lower forms. Against 10 measured activation energies of H₂'s reaction with dangling bonds and of the H's loss, with zero-point terms, HSE06 was 0.35 eV off on average (16% of their size). That missed our marks, but beat predicting no change between like cases. The others' mean misses were: HISS 0.36 eV (17%), r²SCAN 0.39 eV (18%). At the Si and Ge of a channel, its barriers counted from H₂ in the gas were on average 0.33 eV too low (21%), and its energies to free an H atom 0.48 eV too high (18%). Some of the measured barriers count from H₂ dissolved in the oxide, which could move that first error by 0.1 eV (6%) either way. Those are all in Si, SiGe, SiC or SiO₂, and no other material's, passivant's or step's energy was checked. For SiO₂ on relaxed Si₀.₅Ge₀.₅(001), the HSE06 barrier for electrons from Si₀.₅Ge₀.₅ into amorphous SiO₂, as a mean over its interfaces, is 0.82 eV (27%) under one laboratory's measurement. "}, {"for": ["75%: a dangling bond on Ge, backed by two Si and one Ge, with Si₀.₂₅Ge₀.₇₅"], "about": "Plane-wave PAW DFT, with waves that fade out about a cutoff of 510 eV and end at 561, the one k-point (¼, ¼, ¼) and 0.01 eV of Gaussian smearing. A learned potential proposed each route, and r²SCAN and HSE06 each relaxed its ends and its elastic band, unless a member's note says otherwise. The other hybrids are single points on HSE06's path, and the other functionals on r²SCAN's. Each member has its own lowest route, so the partner atoms can differ, as well as what the series changes. A route has a start and an end. Each is this route's own local minimum, with the reactants or the products side by side, and their lowest form can lie well under it. A site alone was relaxed once from the clean stack's structure, with no search for lower forms. Against 10 measured activation energies of H₂'s reaction with dangling bonds and of the H's loss, with zero-point terms, HSE06 was 0.35 eV off on average (16% of their size). That missed our marks, but beat predicting no change between like cases. The others' mean misses were: HISS 0.36 eV (17%), r²SCAN 0.39 eV (18%). At the Si and Ge of a channel, its barriers counted from H₂ in the gas were on average 0.33 eV too low (21%), and its energies to free an H atom 0.48 eV too high (18%). Some of the measured barriers count from H₂ dissolved in the oxide, which could move that first error by 0.1 eV (6%) either way. Those are all in Si, SiGe, SiC or SiO₂, and no other material's, passivant's or step's energy was checked. For SiO₂ on relaxed Si₀.₂₅Ge₀.₇₅(001), the HSE06 barrier for electrons from Si₀.₂₅Ge₀.₇₅ into amorphous SiO₂, as a mean over its interfaces, is 0.81 eV (26%) under one laboratory's measurement. On SiO₂ on relaxed Si₀.₂₅Ge₀.₇₅(001): The alloy's order has two planes of pure Ge and two of half Ge in turn, which a trend with depth will follow."}], "members": [{"member": "25%: a dangling bond on Ge, backed by two Si and one Ge, with Si₀.₇₅Ge₀.₂₅", "HSE06": 0.42, "HISS": 0.58, "r²SCAN": 0.26}, {"member": "50%: a dangling bond on Ge, backed by two Si and one Ge, with Si₀.₅Ge₀.₅", "HSE06": 0.39, "HISS": 0.57, "r²SCAN": 0.22}, {"member": "75%: a dangling bond on Ge, backed by two Si and one Ge, with Si₀.₂₅Ge₀.₇₅", "HSE06": 0.44, "HISS": 0.63, "r²SCAN": 0.25}], "agreement": {"margin": 0.05, "all methods": {"on_each_member's_sign": {"agree": 3, "disagree": 0}, "on_each_pair's_order": {"agree": 0, "disagree": 0, "too_close_to_tell": 3}}, "HISS against HSE06": {"on_each_member's_sign": {"agree": 3, "disagree": 0}, "on_each_pair's_order": {"agree": 0, "disagree": 0, "too_close_to_tell": 3}, "mean_difference": 0.177, "mean_absolute_difference_as_percent_of_the_mean_size": 42.4, "mean_absolute_difference_in_changes_between_members_as_percent_of_their_mean_size": null}, "r²SCAN against HSE06": {"on_each_member's_sign": {"agree": 3, "disagree": 0}, "on_each_pair's_order": {"agree": 0, "disagree": 0, "too_close_to_tell": 3}, "mean_difference": -0.173, "mean_absolute_difference_as_percent_of_the_mean_size": 41.6, "mean_absolute_difference_in_changes_between_members_as_percent_of_their_mean_size": null}}}, {"quantity": "the reaction energy, in eV", "methods_and_checks": [{"for": ["25%: a dangling bond on Ge, backed by two Si and one Ge, with Si₀.₇₅Ge₀.₂₅"], "about": "Plane-wave PAW DFT, with waves that fade out about a cutoff of 510 eV and end at 561, the one k-point (¼, ¼, ¼) and 0.01 eV of Gaussian smearing. A learned potential proposed each route, and r²SCAN and HSE06 each relaxed its ends and its elastic band, unless a member's note says otherwise. The other hybrids are single points on HSE06's path, and the other functionals on r²SCAN's. Each member has its own lowest route, so the partner atoms can differ, as well as what the series changes. A route has a start and an end. Each is this route's own local minimum, with the reactants or the products side by side, and their lowest form can lie well under it. A site alone was relaxed once from the clean stack's structure, with no search for lower forms. Against 10 measured activation energies of H₂'s reaction with dangling bonds and of the H's loss, with zero-point terms, HSE06 was 0.35 eV off on average (16% of their size). That missed our marks, but beat predicting no change between like cases. The others' mean misses were: HISS 0.36 eV (17%), r²SCAN 0.39 eV (18%). At the Si and Ge of a channel, its barriers counted from H₂ in the gas were on average 0.33 eV too low (21%), and its energies to free an H atom 0.48 eV too high (18%). Some of the measured barriers count from H₂ dissolved in the oxide, which could move that first error by 0.1 eV (6%) either way. Those are all in Si, SiGe, SiC or SiO₂, and no other material's, passivant's or step's energy was checked. On SiO₂ on relaxed Si₀.₇₅Ge₀.₂₅(001): The alloy's order has two planes of pure Si and two of half Ge in turn, which a trend with depth will follow."}, {"for": ["50%: a dangling bond on Ge, backed by two Si and one Ge, with Si₀.₅Ge₀.₅"], "about": "Plane-wave PAW DFT, with waves that fade out about a cutoff of 510 eV and end at 561, the one k-point (¼, ¼, ¼) and 0.01 eV of Gaussian smearing. A learned potential proposed each route, and r²SCAN and HSE06 each relaxed its ends and its elastic band, unless a member's note says otherwise. The other hybrids are single points on HSE06's path, and the other functionals on r²SCAN's. Each member has its own lowest route, so the partner atoms can differ, as well as what the series changes. A route has a start and an end. Each is this route's own local minimum, with the reactants or the products side by side, and their lowest form can lie well under it. A site alone was relaxed once from the clean stack's structure, with no search for lower forms. Against 10 measured activation energies of H₂'s reaction with dangling bonds and of the H's loss, with zero-point terms, HSE06 was 0.35 eV off on average (16% of their size). That missed our marks, but beat predicting no change between like cases. The others' mean misses were: HISS 0.36 eV (17%), r²SCAN 0.39 eV (18%). At the Si and Ge of a channel, its barriers counted from H₂ in the gas were on average 0.33 eV too low (21%), and its energies to free an H atom 0.48 eV too high (18%). Some of the measured barriers count from H₂ dissolved in the oxide, which could move that first error by 0.1 eV (6%) either way. Those are all in Si, SiGe, SiC or SiO₂, and no other material's, passivant's or step's energy was checked. For SiO₂ on relaxed Si₀.₅Ge₀.₅(001), the HSE06 barrier for electrons from Si₀.₅Ge₀.₅ into amorphous SiO₂, as a mean over its interfaces, is 0.82 eV (27%) under one laboratory's measurement. "}, {"for": ["75%: a dangling bond on Ge, backed by two Si and one Ge, with Si₀.₂₅Ge₀.₇₅"], "about": "Plane-wave PAW DFT, with waves that fade out about a cutoff of 510 eV and end at 561, the one k-point (¼, ¼, ¼) and 0.01 eV of Gaussian smearing. A learned potential proposed each route, and r²SCAN and HSE06 each relaxed its ends and its elastic band, unless a member's note says otherwise. The other hybrids are single points on HSE06's path, and the other functionals on r²SCAN's. Each member has its own lowest route, so the partner atoms can differ, as well as what the series changes. A route has a start and an end. Each is this route's own local minimum, with the reactants or the products side by side, and their lowest form can lie well under it. A site alone was relaxed once from the clean stack's structure, with no search for lower forms. Against 10 measured activation energies of H₂'s reaction with dangling bonds and of the H's loss, with zero-point terms, HSE06 was 0.35 eV off on average (16% of their size). That missed our marks, but beat predicting no change between like cases. The others' mean misses were: HISS 0.36 eV (17%), r²SCAN 0.39 eV (18%). At the Si and Ge of a channel, its barriers counted from H₂ in the gas were on average 0.33 eV too low (21%), and its energies to free an H atom 0.48 eV too high (18%). Some of the measured barriers count from H₂ dissolved in the oxide, which could move that first error by 0.1 eV (6%) either way. Those are all in Si, SiGe, SiC or SiO₂, and no other material's, passivant's or step's energy was checked. For SiO₂ on relaxed Si₀.₂₅Ge₀.₇₅(001), the HSE06 barrier for electrons from Si₀.₂₅Ge₀.₇₅ into amorphous SiO₂, as a mean over its interfaces, is 0.81 eV (26%) under one laboratory's measurement. On SiO₂ on relaxed Si₀.₂₅Ge₀.₇₅(001): The alloy's order has two planes of pure Ge and two of half Ge in turn, which a trend with depth will follow."}], "members": [{"member": "25%: a dangling bond on Ge, backed by two Si and one Ge, with Si₀.₇₅Ge₀.₂₅", "HSE06": 0.69, "HISS": 0.77, "r²SCAN": 0.73}, {"member": "50%: a dangling bond on Ge, backed by two Si and one Ge, with Si₀.₅Ge₀.₅", "HSE06": 0.7, "HISS": 0.78, "r²SCAN": 0.73}, {"member": "75%: a dangling bond on Ge, backed by two Si and one Ge, with Si₀.₂₅Ge₀.₇₅", "HSE06": 0.67, "HISS": 0.76, "r²SCAN": 0.69}], "agreement": {"margin": 0.05, "all methods": {"on_each_member's_sign": {"agree": 3, "disagree": 0}, "on_each_pair's_order": {"agree": 0, "disagree": 0, "too_close_to_tell": 3}}, "HISS against HSE06": {"on_each_member's_sign": {"agree": 3, "disagree": 0}, "on_each_pair's_order": {"agree": 0, "disagree": 0, "too_close_to_tell": 3}, "mean_difference": 0.0833, "mean_absolute_difference_as_percent_of_the_mean_size": 12.1, "mean_absolute_difference_in_changes_between_members_as_percent_of_their_mean_size": null}, "r²SCAN against HSE06": {"on_each_member's_sign": {"agree": 3, "disagree": 0}, "on_each_pair's_order": {"agree": 0, "disagree": 0, "too_close_to_tell": 3}, "mean_difference": 0.03, "mean_absolute_difference_as_percent_of_the_mean_size": 4.4, "mean_absolute_difference_in_changes_between_members_as_percent_of_their_mean_size": null}}}]}